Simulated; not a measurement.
{"defect": "a vacancy of As", "place": "4.7 Å into the GaAs from interface 1, the upper cation-terminated (001) face of GaAs under Al₂O₃", "stack": "Al₂O₃ on Ga-terminated GaAs(001)", "series": ["the As vacancy in a stack of Al₂O₃ on Ga-terminated GaAs(001), by its depth at interface 1, the upper cation-terminated (001) face of GaAs under Al₂O₃"], "model": "The clean cell has 257 atoms and is 11.3 × 11.3 Å in the plane. It repeats 18 Å of GaAs and 13 Å of amorphous Al₂O₃, with no vacuum. The cell is a periodic stack of 18 Å of GaAs(001), at its own r²SCAN lattice in the plane, and 13 Å of amorphous Al₂O₃, of about 3.2 g/cm³. The channel's two faces have 31 Ga–O and 2 Ga–H bonds. The film has just enough oxygen to close every shell. The learned potentials NEP89 and PET-MAD melted the film and cooled it over about 140 ps, with restraints that kept the faces' chosen bonds, the layers and a small dipole, and kept it from crystallising. It was chosen from several such quenches for a clean gap and a weak field in the channel, in r²SCAN. r²SCAN made and undid 24 defects in it, to let it settle, and relaxed its atoms and its period. A real interface has many local structures, and this is only one model.", "method": "Plane-wave PAW DFT in our DFT code, with waves that fade out about a cutoff of 510 eV and end at 561, the one k-point (¼, ¼, ¼) and 0.01 eV of Gaussian smearing. The meta-GGA r²SCAN and the screened hybrid HSE06 each relaxed all the atoms, at a fixed lattice. The learned potential PET-MAD, which knows no charge, relaxed 74 starts near this site and proposed 32 forms. Rough neutral single points, and then the relaxed states' orbitals, suggested which charges could be stable with the Fermi level between about -0.2 and 1.5 eV on HSE06's scale below. No charge past ±4 was tried, nor past ±2 in a cell that differs from the clean one only by an O atom or an added H. r²SCAN relaxed the likeliest forms, and some that were built by rule, with the charge +3, +2, +1, 0, −1, −2, −3 or −4. In each charge that it held, it also relaxed any new form among the lowest two that another learned potential found from those forms and 32 or more distortions. That search had two rounds, whose starts and forms are counted together, repeats included. The second had more and other distortions, and handed up to twice as many forms to r²SCAN. HSE06 relaxed the lowest of them and further starts, with the charge +3, +2, +1, 0, −1, −2, −3 or −4. Each charge's lowest state was then solved again, in every functional, with a free spin and a search for lower electronic states. A charge counts only if it stays at the defect. Its periodic images are removed by this study's own solution of Komsa and Pasquarello's model, with a Gaussian charge and a fitted dipole between layers of calculated permittivity, lined up at the far atoms. As a check, HSE06 relaxed each state again in a cell of twice the area, without that search. A layer's band edges are calculated apart, in the same functional on a k-mesh, and lined up by the potential at its inner atoms. They are the bulk material's, and lack a thin layer's confinement, though a monolayer's are those of the lone sheet. A crystal's have r²SCAN's shift from spin–orbit coupling, which nothing else has, and a glass's lie in the tails of its bands. No energy has vibrations or temperature.", "known_errors": "Against 10 measured levels of dangling bonds at Si and SiC under SiO₂, HSE06 was 0.58 eV off on average (28% of the gap). That failed our check, as it did no better between like cases than predicting no change. On Si its +1/0 levels were on average 0.31 eV too low (28%), and its 0/−1 levels 0.13 eV too high (12%). On SiC those of a C adatom over a second-layer C, which may not be the measured centre, were 2.01 eV too high (62%). Against 46 measured levels of main-group defects in bulk crystals, placed in the middle of such stacks' channels, HSE06 gave a value for 43, and was 0.13 eV off on average (7% of the gap). That missed our marks, but beat predicting no change between like cases. Against 24 measured levels of transition metals placed likewise, HSE06 was 0.18 eV off on average (13% of the gap). That passed our check. Against 9 measured levels in insulators, which are less surely assigned, HSE06 gave a value for 7, and was 0.54 eV off on average (8% of the insulator's calculated gap), mostly too low. That missed our marks, but beat predicting no change between like cases. Against 36 measured valence offsets at insulators, HSE06 was 0.73 eV off on average (36% of their size), mostly too low. That missed our marks, but beat predicting no change between like cases. HSE06's isotropic hyperfine couplings were a median of 22% from 9 measured ones. That missed our marks, but beat predicting no change between like cases. This stack's HSE06 barrier for holes from GaAs into amorphous Al₂O₃, as a mean over its interfaces, is 0.04 eV (1%) under the median of 3 laboratories' measurements, which span 0.7 eV. This stack's HSE06 barrier for electrons from the valence edge of GaAs into amorphous Al₂O₃, as a mean over its interfaces, is 0.83 eV (24%) under the median of 2 laboratories' measurements. A 4×4 k-mesh moved r²SCAN's formation energies of seven defects by up to 0.03 eV (about 1%) in a stack on Si that is 12 Å wide, and a Si vacancy's by 0.18 eV (about 5%) in one of 11 Å. The search for forms had one round unless the method says two, and it can miss a lower one, above all in a glass. After one round, a harder search put some charge over 0.1 eV lower in r²SCAN in 18 of 70 random defects, by 0.55 eV on average (19% of those formation energies) and up to 1.3. After two, a third round did so in 8 of 50 others, by 0.47 eV on average (23% of those formation energies) and up to 1.0. A state with fewer than two unpaired electrons had our DFT code's light search for lower electronic states, and its standard one lowered none of 180 such states. In 139 defects, VASP's r²SCAN levels on the same structures differed by 0.02 eV on average (0.8% of the first layer's HSE06 gap).", "notes": ["In r²SCAN charge +3 lies 0.11 eV lower, by its relaxation alone, once the defect has moved to a site nearby, which isn't counted here.", "In HSE06's charge −2 and −3 a neighbouring Ga has moved into the vacant site and left its own, which makes another defect. So a level between such a charge and another joins two different defects.", "At a level outside the gap of GaAs, one of the two charges would in time give its carrier to those bands. It stays at the defect here, since this thin cell's gap is wider or its own atoms hold it."], "conventions": "Edges, levels and orbitals count from each functional's own valence edge of GaAs, where that layer comes nearest to the defect. A formation energy has the Fermi level there, and exchanges atoms with grey As. A solid element has its r²SCAN structure, with rVV10 for As, a dense k-mesh, and no spin unless it's Cr, Mn, Fe, Co or Ni. Atoms keep their numbers in the clean stack. The near atoms' places count from the defect's centre, with z across the layers. Each is at its periodic image nearest that, so a bond may cross the cell's edge. An IAO charge is an atom's charge in our DFT code's intrinsic atomic orbitals. A distortion includes any shift of whole layers against each other, which so small a cell can exaggerate.", "the_site_in_the_clean_stack_in_HSE06": {"atoms": [{"atom": "As77", "bonds_angstrom": ["Ga 2.450", "Ga 2.479", "Ga 2.485", "Ga 2.491"], "bond_angles_degrees": [105.3, 108.5, 108.9, 109.4, 109.8, 114.4], "iao_charge": -0.08}], "distances_between_its_neighbours_angstrom": [3.92, 4.02, 4.03, 4.03, 4.07, 4.18]}, "band_edges_eV": {"HSE06": {"GaAs": {"valence": 0.0, "conduction": 1.25}, "amorphous Al₂O₃": {"valence": -2.74, "conduction": 2.7}}, "HISS": {"GaAs": {"valence": 0.0, "conduction": 1.62}, "amorphous Al₂O₃": {"valence": -3.24, "conduction": 3.26}}, "TASK": {"GaAs": {"valence": 0.0, "conduction": 1.56}, "amorphous Al₂O₃": {"valence": -2.32, "conduction": 3.79}}, "r²SCAN": {"GaAs": {"valence": 0.0, "conduction": 0.85}, "amorphous Al₂O₃": {"valence": -2.12, "conduction": 2.25}}, "G₀W₀ from HSE06, in the bulk crystal, on HSE06's scale, with no like correction to the defect's levels": {"known_error": "G₀W₀'s edges aren't shown to be better than the hybrids'. It has no vertex terms or vibrations, its gap of Si is 1.41 eV, or 26% over the 1.12 measured at room temperature, and a start from r²SCAN made seven crystals' gaps 6 to 15% narrower.", "GaAs": {"valence": -0.58, "conduction": 0.91}}}, "lowest held charges as the Fermi level rises through the gap of GaAs": {"HSE06": ["+1", "−1", "−3"], "HISS": ["+3", "+1", "−1", "−3"], "TASK": ["+1", "0", "−1", "−3"], "r²SCAN": ["+1", "0", "−1", "−3"]}, "charge_transition_levels": [{"charges": "+3/+2", "eV": {"HSE06": 0.07, "HISS": 0.24, "TASK": -0.2, "r²SCAN": -0.18}, "against GaAs": {"in the gap": ["HSE06", "HISS"], "under the valence edge": ["TASK", "r²SCAN"]}, "in_HSE06": {"both_charges_can_be_the_lowest": false, "mass_weighted_distortion_angstrom_root_u": 5.4, "from the edges of GaAs, eV": {"over_valence": 0.07, "under_conduction": 1.18}, "from the edges of amorphous Al₂O₃, eV": {"over_valence": 2.82, "under_conduction": 2.62}, "at the fixed atoms of charge +3": {"vertical_level_eV": 0.43, "relaxation_energy_eV": 0.35}, "at the fixed atoms of charge +2": {"vertical_level_eV": -0.52, "relaxation_energy_eV": 0.59}, "eV in a cell of twice the area": 0.13}}, {"charges": "+3/+1", "eV": {"HSE06": -0.1, "HISS": 0.15, "TASK": -0.43, "r²SCAN": -0.32}, "against GaAs": {"under the valence edge": ["HSE06", "TASK", "r²SCAN"], "in the gap": ["HISS"]}, "in_HSE06": {"both_charges_can_be_the_lowest": true, "mass_weighted_distortion_angstrom_root_u": 14.6, "from the edges of GaAs, eV": {"over_valence": -0.1, "under_conduction": 1.35}, "from the edges of amorphous Al₂O₃, eV": {"over_valence": 2.64, "under_conduction": 2.79}, "eV in a cell of twice the area": -0.05}}, {"charges": "+2/+1", "eV": {"HSE06": -0.27, "HISS": 0.05, "TASK": -0.65, "r²SCAN": -0.46}, "against GaAs": {"under the valence edge": ["HSE06", "TASK", "r²SCAN"], "in the gap": ["HISS"]}, "in_HSE06": {"both_charges_can_be_the_lowest": false, "mass_weighted_distortion_angstrom_root_u": 13.4, "from the edges of GaAs, eV": {"over_valence": -0.27, "under_conduction": 1.52}, "from the edges of amorphous Al₂O₃, eV": {"over_valence": 2.47, "under_conduction": 2.96}, "at the fixed atoms of charge +2": {"vertical_level_eV": 0.49, "relaxation_energy_eV": 0.76}, "eV in a cell of twice the area": -0.24}}, {"charges": "+1/0", "eV": {"HSE06": 0.71, "HISS": 0.97, "TASK": 0.58, "r²SCAN": 0.45}, "against GaAs": {"in the gap": ["HSE06", "HISS", "TASK", "r²SCAN"]}, "in_HSE06": {"both_charges_can_be_the_lowest": false, "note": "The two charges differ in their bonds, so the distortion and any relaxation energy include that rebonding, which may have a barrier.", "from the edges of GaAs, eV": {"over_valence": 0.71, "under_conduction": 0.54}, "from the edges of amorphous Al₂O₃, eV": {"over_valence": 3.46, "under_conduction": 1.98}, "at the fixed atoms of charge +1": {"vertical_level_eV": 1.26, "relaxation_energy_eV": 0.54}, "at the fixed atoms of charge 0": {"vertical_level_eV": 0.27, "relaxation_energy_eV": 0.44}, "eV in a cell of twice the area": 0.74}}, {"charges": "+1/−1", "eV": {"HSE06": 0.69, "HISS": 0.95, "TASK": 0.62, "r²SCAN": 0.45}, "against GaAs": {"in the gap": ["HSE06", "HISS", "TASK", "r²SCAN"]}, "in_HSE06": {"both_charges_can_be_the_lowest": true, "mass_weighted_distortion_angstrom_root_u": 17.3, "note": "The two charges differ in their bonds, so the distortion and any relaxation energy include that rebonding, which may have a barrier.", "from the edges of GaAs, eV": {"over_valence": 0.69, "under_conduction": 0.56}, "from the edges of amorphous Al₂O₃, eV": {"over_valence": 3.43, "under_conduction": 2.01}, "eV in a cell of twice the area": 0.69}}, {"charges": "0/−1", "eV": {"HSE06": 0.66, "HISS": 0.94, "TASK": 0.67, "r²SCAN": 0.45}, "against GaAs": {"in the gap": ["HSE06", "HISS", "TASK", "r²SCAN"]}, "in_HSE06": {"both_charges_can_be_the_lowest": false, "note": "The two charges differ in their bonds, so the distortion and any relaxation energy include that rebonding, which may have a barrier.", "from the edges of GaAs, eV": {"over_valence": 0.66, "under_conduction": 0.58}, "from the edges of amorphous Al₂O₃, eV": {"over_valence": 3.41, "under_conduction": 2.03}, "at the fixed atoms of charge 0": {"vertical_level_eV": 1.18, "relaxation_energy_eV": 0.52}, "at the fixed atoms of charge −1": {"vertical_level_eV": 0.29, "relaxation_energy_eV": 0.38}, "eV in a cell of twice the area": 0.64}}, {"charges": "−1/−2", "eV": {"HSE06": 1.14, "HISS": 1.3, "TASK": 0.88, "r²SCAN": 0.74}, "against GaAs": {"in the gap": ["HSE06", "HISS", "TASK", "r²SCAN"]}, "in_HSE06": {"both_charges_can_be_the_lowest": false, "note": "The two charges differ in their bonds, so the distortion and any relaxation energy include that rebonding, which may have a barrier.", "from the edges of GaAs, eV": {"over_valence": 1.14, "under_conduction": 0.11}, "from the edges of amorphous Al₂O₃, eV": {"over_valence": 3.88, "under_conduction": 1.56}, "at the fixed atoms of charge −1": {"vertical_level_eV": 1.62, "relaxation_energy_eV": 0.48}, "at the fixed atoms of charge −2": {"vertical_level_eV": 0.41, "relaxation_energy_eV": 0.73}, "eV in a cell of twice the area": 1.09}}, {"charges": "−1/−3", "eV": {"HSE06": 0.92, "HISS": 1.01, "TASK": 0.77, "r²SCAN": 0.67}, "against GaAs": {"in the gap": ["HSE06", "HISS", "TASK", "r²SCAN"]}, "in_HSE06": {"both_charges_can_be_the_lowest": true, "note": "The two charges differ in their bonds, so the distortion and any relaxation energy include that rebonding, which may have a barrier.", "from the edges of GaAs, eV": {"over_valence": 0.92, "under_conduction": 0.33}, "from the edges of amorphous Al₂O₃, eV": {"over_valence": 3.66, "under_conduction": 1.77}, "eV in a cell of twice the area": 0.88}}, {"charges": "−2/−3", "eV": {"HSE06": 0.7, "HISS": 0.73, "TASK": 0.65, "r²SCAN": 0.6}, "against GaAs": {"in the gap": ["HSE06", "HISS", "TASK", "r²SCAN"]}, "in_HSE06": {"both_charges_can_be_the_lowest": false, "mass_weighted_distortion_angstrom_root_u": 6.3, "note": "The two charges differ in their bonds, so the distortion and any relaxation energy include that rebonding, which may have a barrier.", "from the edges of GaAs, eV": {"over_valence": 0.7, "under_conduction": 0.54}, "from the edges of amorphous Al₂O₃, eV": {"over_valence": 3.45, "under_conduction": 1.99}, "at the fixed atoms of charge −2": {"vertical_level_eV": 1.06}, "at the fixed atoms of charge −3": {"vertical_level_eV": 0.59, "relaxation_energy_eV": 0.12}, "eV in a cell of twice the area": 0.68}}], "U = E(q+1) + E(q−1) − 2E(q), in eV, by q": {"+2": {"HSE06": -0.34, "HISS": -0.19, "TASK": -0.44, "r²SCAN": -0.28}, "+1": {"HSE06": 0.98, "HISS": 0.91, "TASK": 1.22, "r²SCAN": 0.91}, "0": {"HSE06": -0.05, "HISS": -0.03, "TASK": 0.09, "r²SCAN": 0.01}, "−1": {"HSE06": 0.48, "HISS": 0.36, "TASK": 0.22, "r²SCAN": 0.29}, "−2": {"HSE06": -0.44, "HISS": -0.57, "TASK": -0.24, "r²SCAN": -0.14}}, "charge_states": [{"charge": "+3", "formation_energy_eV": {"HSE06": 3.21, "HISS": 3.01, "r²SCAN": 3.9}, "in_HSE06": {"net_spin_moment_mu_B": 0, "atoms": [{"atom": "Ga69", "bonds_angstrom": {"As63": 2.38, "As76": 2.392, "As58": 2.393}, "bond_angles_degrees": [118.4, 118.5, 118.8], "iao_charge": 0.25, "iao_charge_in_the_clean_stack": 0.08}, {"atom": "Ga70", "bonds_angstrom": {"As62": 2.38, "As61": 2.387, "As78": 2.392}, "bond_angles_degrees": [116.0, 117.6, 121.4], "iao_charge": 0.25, "iao_charge_in_the_clean_stack": 0.09}, {"atom": "Ga85", "bonds_angstrom": {"As74": 2.365, "As93": 2.376, "As90": 2.39}, "bond_angles_degrees": [113.3, 119.8, 124.4], "iao_charge": 0.26, "iao_charge_in_the_clean_stack": 0.09}, {"atom": "Ga86", "bonds_angstrom": {"As80": 2.387, "As94": 2.409, "As95": 2.411}, "bond_angles_degrees": [114.4, 117.8, 125.1], "iao_charge": 0.26, "iao_charge_in_the_clean_stack": 0.09}], "distances_across_the_defect_angstrom": {"Ga69–Ga70": 4.79, "Ga69–Ga85": 4.91, "Ga69–Ga86": 4.97, "Ga70–Ga85": 5.03, "Ga70–Ga86": 5.12, "Ga85–Ga86": 5.17}, "largest_move_of_a_host_atom_angstrom": {"within 5 Å": 0.64, "beyond": 0.13}, "localised_orbitals": [{"eV": 0.4, "spin": "both", "filling": 0.0, "share_on_the_near_atoms": 0.68, "largest_shares": {"Ga86": 0.17, "Ga85": 0.13, "Ga69": 0.12, "Ga70": 0.09}}, {"eV": 1.08, "spin": "both", "filling": 0.0, "share_on_the_near_atoms": 0.44, "largest_shares": {"Ga70": 0.19, "Ga69": 0.04, "Ga98": 0.04, "Ga104": 0.04}}, {"eV": 1.18, "spin": "both", "filling": 0.0, "share_on_the_near_atoms": 0.53, "largest_shares": {"Ga69": 0.21, "Ga70": 0.1, "Ga86": 0.04, "Ga68": 0.04}}], "included_correction_for_periodic_images_eV": 0.43, "near_atoms_angstrom": {"Ga69": [-1.64, -1.64, -1.84], "Ga85": [-1.86, 1.82, 1.63], "Ga70": [1.75, 1.75, -1.88], "Ga86": [1.78, -1.84, 1.77], "As76": [-2.72, -2.75, -0.02], "As93": [0.04, 2.98, 2.48], "As94": [2.92, 0.05, 2.73], "As80": [2.91, -2.85, -0.08], "As63": [0.11, -2.78, -2.98], "As74": [-2.87, 2.92, -0.2], "As58": [-2.82, 0.1, -2.99], "As78": [2.96, 2.9, -0.16], "As62": [2.92, -0.02, -2.96], "As90": [-2.92, 0.15, 2.97], "As61": [-0.01, 2.93, -2.96], "As95": [0.06, -2.91, 3.08], "Ga102": [1.24, 1.43, 3.84]}}, "change of HSE06's formation energy in a cell of twice the area, eV": -0.04}, {"charge": "+2", "formation_energy_eV": {"HSE06": 3.28, "HISS": 3.26, "r²SCAN": 3.71}, "in_HSE06": {"net_spin_moment_mu_B": 1, "atoms": [{"atom": "Ga69", "bonds_angstrom": {"As63": 2.392, "As76": 2.393, "As58": 2.413}, "bond_angles_degrees": [116.3, 116.5, 117.8], "iao_charge": 0.2, "iao_charge_in_the_clean_stack": 0.08}, {"atom": "Ga70", "bonds_angstrom": {"As62": 2.386, "As78": 2.392, "As61": 2.397}, "bond_angles_degrees": [115.6, 116.2, 120.4], "iao_charge": 0.23, "iao_charge_in_the_clean_stack": 0.09}, {"atom": "Ga85", "bonds_angstrom": {"As74": 2.373, "As93": 2.379, "As90": 2.396}, "bond_angles_degrees": [111.9, 119.0, 122.2], "iao_charge": 0.2, "iao_charge_in_the_clean_stack": 0.09}, {"atom": "Ga86", "bonds_angstrom": {"As80": 2.432, "As94": 2.454, "As95": 2.461}, "bond_angles_degrees": [107.7, 109.7, 116.5], "iao_charge": 0.03, "iao_charge_in_the_clean_stack": 0.09}], "distances_across_the_defect_angstrom": {"Ga69–Ga86": 4.36, "Ga85–Ga86": 4.6, "Ga70–Ga86": 4.61, "Ga69–Ga70": 4.62, "Ga69–Ga85": 4.66, "Ga70–Ga85": 4.85}, "largest_move_of_a_host_atom_angstrom": {"within 5 Å": 0.55, "beyond": 0.09}, "hirshfeld_spins": {"Ga86": 0.35, "Ga85": 0.09, "Ga69": 0.08}, "hyperfine_couplings_MHz": [{"atom": "Ga86", "isotope": "Ga-69", "isotropic": 829.8, "principal_values": [759.5, 760.9, 969.0]}, {"atom": "Ga85", "isotope": "Ga-69", "isotropic": 34.8, "principal_values": [19.5, 19.6, 65.2]}, {"atom": "As95", "isotope": "As-75", "isotropic": 39.8, "principal_values": [24.4, 30.7, 64.3]}, {"atom": "As94", "isotope": "As-75", "isotropic": 40.0, "principal_values": [29.5, 32.8, 57.5]}], "localised_orbitals": [{"eV": -0.42, "spin": "up", "filling": 1.0, "share_on_the_near_atoms": 0.72, "largest_shares": {"Ga86": 0.31, "Ga85": 0.09, "Ga69": 0.07, "As95": 0.05}}, {"eV": 0.44, "spin": "down", "filling": 0.0, "share_on_the_near_atoms": 0.72, "largest_shares": {"Ga86": 0.2, "Ga69": 0.12, "Ga85": 0.12, "Ga70": 0.08}}, {"eV": 1.05, "spin": "up", "filling": 0.0, "share_on_the_near_atoms": 0.64, "largest_shares": {"Ga69": 0.18, "Ga70": 0.12, "Ga86": 0.11, "As95": 0.03}}, {"eV": 1.19, "spin": "up", "filling": 0.0, "share_on_the_near_atoms": 0.56, "largest_shares": {"Ga70": 0.23, "Ga69": 0.13, "Ga68": 0.05, "Ga67": 0.04}}], "included_correction_for_periodic_images_eV": 0.19, "near_atoms_angstrom": {"Ga86": [1.46, -1.55, 1.45], "Ga69": [-1.55, -1.58, -1.72], "Ga85": [-1.76, 1.73, 1.57], "Ga70": [1.72, 1.7, -1.81], "As93": [0.04, 2.97, 2.49], "As76": [-2.73, -2.75, 0.0], "As94": [2.87, 0.02, 2.69], "As80": [2.89, -2.82, -0.05], "As63": [0.12, -2.78, -2.95], "As58": [-2.79, 0.09, -2.94], "As74": [-2.85, 2.9, -0.18], "As78": [2.95, 2.9, -0.15], "As61": [-0.01, 2.92, -2.94], "As62": [2.92, -0.02, -2.95], "As90": [-2.91, 0.15, 2.96], "As95": [0.09, -2.86, 3.03], "Ga102": [1.25, 1.41, 3.82]}}, "change of HSE06's formation energy in a cell of twice the area, eV": 0.02, "higher_forms_without_the_electronic_search": {"r²SCAN": [{"eV_higher": 0.93, "net_spin_moment_mu_B": 1, "new_bonds_angstrom": {"Ga69–Ga70": 2.8, "As76–Ga85": 2.46, "As76–Ga86": 2.48}, "broken_bonds_angstrom": {"Ga68–As76": 5.76, "As76–Ga82": 3.57, "As76–Ga87": 3.84}}]}}, {"charge": "+1", "formation_energy_eV": {"HSE06": 3.01, "HISS": 3.31, "r²SCAN": 3.25}, "in_HSE06": {"net_spin_moment_mu_B": 0, "atoms": [{"atom": "Ga69", "bonds_angstrom": {"As76": 2.476, "As58": 2.511, "As63": 2.617}, "bond_angles_degrees": [96.1, 96.7, 106.1], "iao_charge": -0.01, "iao_charge_in_the_clean_stack": 0.08}, {"atom": "Ga70", "bonds_angstrom": {"As62": 2.385, "As78": 2.392, "As61": 2.395}, "bond_angles_degrees": [114.3, 117.0, 121.2], "iao_charge": 0.24, "iao_charge_in_the_clean_stack": 0.09}, {"atom": "Ga85", "bonds_angstrom": {"As74": 2.46, "As90": 2.522, "As93": 2.535}, "bond_angles_degrees": [94.7, 98.2, 107.3], "iao_charge": 0.01, "iao_charge_in_the_clean_stack": 0.09}, {"atom": "Ga86", "bonds_angstrom": {"As80": 2.387, "As94": 2.412, "As95": 2.418}, "bond_angles_degrees": [113.9, 117.5, 123.9], "iao_charge": 0.23, "iao_charge_in_the_clean_stack": 0.09}], "distances_across_the_defect_angstrom": {"Ga69–Ga85": 2.91, "Ga69–Ga70": 4.1, "Ga70–Ga85": 4.25, "Ga69–Ga86": 4.25, "Ga85–Ga86": 4.4, "Ga70–Ga86": 5.01}, "largest_move_of_a_host_atom_angstrom": {"within 5 Å": 0.59, "beyond": 0.2}, "localised_orbitals": [{"eV": 1.2, "spin": "both", "filling": 0.0, "share_on_the_near_atoms": 0.57, "largest_shares": {"Ga70": 0.15, "Ga69": 0.09, "Ga86": 0.08, "Ga85": 0.06}}, {"eV": 1.27, "spin": "both", "filling": 0.0, "share_on_the_near_atoms": 0.57, "largest_shares": {"Ga70": 0.13, "Ga69": 0.11, "Ga85": 0.09, "As63": 0.04}}, {"eV": 1.55, "spin": "both", "filling": 0.0, "share_on_the_near_atoms": 0.63, "largest_shares": {"Ga86": 0.27, "Ga85": 0.06, "Ga69": 0.05, "Ga70": 0.05}}], "included_correction_for_periodic_images_eV": 0.06, "near_atoms_angstrom": {"Ga69": [-1.32, -0.94, -1.11], "Ga85": [-1.46, 1.13, 0.94], "Ga70": [1.71, 1.73, -1.82], "Ga86": [1.73, -1.8, 1.73], "As93": [-0.08, 2.77, 2.28], "As63": [0.0, -2.53, -2.71], "As76": [-2.68, -2.71, -0.04], "As94": [2.9, 0.05, 2.74], "As58": [-2.79, 0.1, -2.86], "As90": [-2.84, 0.18, 2.83], "As74": [-2.83, 2.86, -0.16], "As80": [2.92, -2.84, -0.06], "As62": [2.92, 0.01, -2.93], "As78": [2.96, 2.91, -0.16], "As61": [-0.02, 2.96, -2.94], "Ga102": [1.18, 1.44, 3.79], "As95": [0.06, -2.93, 3.07]}}, "change of HSE06's formation energy in a cell of twice the area, eV": 0.06, "higher_forms_without_the_electronic_search": {"r²SCAN": [{"eV_higher": 0.05, "net_spin_moment_mu_B": 0}, {"eV_higher": 0.2, "net_spin_moment_mu_B": 0}, {"eV_higher": 0.99, "net_spin_moment_mu_B": 0, "new_bonds_angstrom": {"Ga69–Ga70": 2.55, "As76–Ga85": 2.5, "As76–Ga86": 2.62}, "broken_bonds_angstrom": {"Ga68–As76": 5.48, "As76–Ga82": 2.87, "As76–Ga87": 3.68}}]}}, {"charge": "0", "formation_energy_eV": {"HSE06": 3.73, "HISS": 4.28, "r²SCAN": 3.7}, "in_HSE06": {"net_spin_moment_mu_B": 1, "atoms": [{"atom": "Ga69", "bonds_angstrom": {"As76": 2.516, "As58": 2.519, "As63": 2.638, "Ga85": 2.853}, "bond_angles_degrees": [93.9, 96.0, 99.9, 100.2, 104.0, 155.4], "iao_charge": 0.0, "iao_charge_in_the_clean_stack": 0.08}, {"atom": "Ga70", "bonds_angstrom": {"As62": 2.475, "As61": 2.485, "As78": 2.489}, "bond_angles_degrees": [101.3, 103.8, 109.1], "iao_charge": -0.01, "iao_charge_in_the_clean_stack": 0.09}, {"atom": "Ga85", "bonds_angstrom": {"As74": 2.46, "As90": 2.535, "As93": 2.542, "Ga69": 2.853}, "bond_angles_degrees": [94.8, 98.0, 102.7, 107.6, 108.1, 142.1], "iao_charge": 0.02, "iao_charge_in_the_clean_stack": 0.09}, {"atom": "Ga86", "bonds_angstrom": {"As80": 2.385, "As94": 2.412, "As95": 2.425}, "bond_angles_degrees": [114.2, 117.2, 123.7], "iao_charge": 0.23, "iao_charge_in_the_clean_stack": 0.09}], "distances_across_the_defect_angstrom": {"Ga69–Ga85": 2.85, "Ga69–Ga70": 3.42, "Ga70–Ga85": 3.69, "Ga69–Ga86": 4.21, "Ga85–Ga86": 4.42, "Ga70–Ga86": 4.49}, "new_bonds_angstrom": {"Ga69–Ga85": 2.85}, "largest_move_of_a_host_atom_angstrom": {"within 5 Å": 0.66, "beyond": 0.21}, "hirshfeld_spins": {"Ga70": 0.36, "As62": 0.07, "As61": 0.07, "Ga85": 0.06}, "hyperfine_couplings_MHz": [{"atom": "Ga70", "isotope": "Ga-69", "isotropic": 2050.0, "principal_values": [1979.1, 1983.6, 2187.3]}, {"atom": "Ga85", "isotope": "Ga-69", "isotropic": 349.4, "principal_values": [336.6, 343.1, 368.5]}, {"atom": "As61", "isotope": "As-75", "isotropic": 116.4, "principal_values": [95.8, 99.2, 154.2]}, {"atom": "As62", "isotope": "As-75", "isotropic": 95.8, "principal_values": [72.3, 75.7, 139.4]}], "localised_orbitals": [{"eV": 0.33, "spin": "up", "filling": 1.0, "share_on_the_near_atoms": 0.65, "largest_shares": {"Ga70": 0.28, "As62": 0.06, "Ga85": 0.06, "As61": 0.06}}, {"eV": 1.17, "spin": "down", "filling": 0.0, "share_on_the_near_atoms": 0.63, "largest_shares": {"Ga70": 0.26, "Ga85": 0.06, "As62": 0.06, "Ga69": 0.06}}, {"eV": 1.39, "spin": "up", "filling": 0.0, "share_on_the_near_atoms": 0.55, "largest_shares": {"Ga69": 0.15, "Ga85": 0.1, "Ga86": 0.06, "As63": 0.05}}, {"eV": 1.43, "spin": "down", "filling": 0.0, "share_on_the_near_atoms": 0.55, "largest_shares": {"Ga69": 0.14, "Ga85": 0.09, "Ga86": 0.08, "As58": 0.04}}], "included_correction_for_periodic_images_eV": -0.01, "near_atoms_angstrom": {"Ga69": [-1.27, -0.87, -1.09], "Ga85": [-1.48, 1.13, 0.93], "Ga70": [1.31, 1.35, -1.47], "Ga86": [1.74, -1.8, 1.71], "As93": [-0.08, 2.77, 2.28], "As63": [0.01, -2.52, -2.71], "As76": [-2.66, -2.69, -0.06], "As58": [-2.77, 0.12, -2.86], "As94": [2.91, 0.05, 2.73], "As90": [-2.85, 0.18, 2.84], "As74": [-2.83, 2.87, -0.17], "As78": [2.89, 2.82, -0.23], "As62": [2.88, 0.06, -2.89], "As80": [2.92, -2.84, -0.07], "As61": [0.03, 2.92, -2.9], "Ga102": [1.18, 1.42, 3.78], "As95": [0.06, -2.92, 3.05]}}, "change of HSE06's formation energy in a cell of twice the area, eV": 0.09, "higher_forms_without_the_electronic_search": {"r²SCAN": [{"eV_higher": 0.03, "net_spin_moment_mu_B": 1, "new_bonds_angstrom": {"Ga69–Ga70": 2.84}}, {"eV_higher": 0.18, "net_spin_moment_mu_B": 1, "new_bonds_angstrom": {"Ga69–Ga85": 2.84}}]}}, {"charge": "−1", "formation_energy_eV": {"HSE06": 4.39, "HISS": 5.21, "r²SCAN": 4.15}, "in_HSE06": {"net_spin_moment_mu_B": 0, "atoms": [{"atom": "Ga69", "bonds_angstrom": {"As63": 2.561, "Ga70": 2.661, "Ga86": 2.68, "As76": 2.825}, "bond_angles_degrees": [88.7, 92.4, 93.2, 104.3, 106.3, 163.8], "iao_charge": -0.03, "iao_charge_in_the_clean_stack": 0.08}, {"atom": "Ga70", "bonds_angstrom": {"As61": 2.483, "As62": 2.503, "As78": 2.589, "Ga69": 2.661}, "bond_angles_degrees": [94.9, 97.7, 100.1, 109.4, 115.5, 135.8], "iao_charge": -0.02, "iao_charge_in_the_clean_stack": 0.09}, {"atom": "Ga85", "bonds_angstrom": {"As74": 2.365, "As93": 2.385, "As90": 2.407}, "bond_angles_degrees": [112.6, 118.8, 123.7], "iao_charge": 0.23, "iao_charge_in_the_clean_stack": 0.09}, {"atom": "Ga86", "bonds_angstrom": {"As80": 2.49, "As95": 2.503, "As94": 2.592, "Ga69": 2.68}, "bond_angles_degrees": [95.5, 98.3, 99.6, 113.3, 118.9, 128.8], "iao_charge": -0.02, "iao_charge_in_the_clean_stack": 0.09}, {"atom": "As58", "bonds_angstrom": {"Ga66": 2.427, "Ga53": 2.444, "Ga50": 2.47}, "bond_angles_degrees": [99.5, 103.2, 105.7], "iao_charge": -0.13, "iao_charge_in_the_clean_stack": -0.08}], "distances_across_the_defect_angstrom": {"Ga69–Ga70": 2.66, "Ga69–Ga86": 2.68, "Ga70–Ga86": 3.88, "Ga69–Ga85": 3.96, "Ga70–Ga85": 4.35, "Ga85–Ga86": 4.47}, "new_bonds_angstrom": {"Ga69–Ga70": 2.66, "Ga69–Ga86": 2.68}, "broken_bonds_angstrom": {"As58–Ga69": 2.97}, "largest_move_of_a_host_atom_angstrom": {"within 5 Å": 1.21, "beyond": 0.2}, "localised_orbitals": [{"eV": 0.36, "spin": "both", "filling": 1.0, "share_on_the_near_atoms": 0.64, "largest_shares": {"Ga70": 0.13, "Ga86": 0.12, "Ga69": 0.08, "As58": 0.06}}, {"eV": 1.6, "spin": "both", "filling": 0.0, "share_on_the_near_atoms": 0.5, "largest_shares": {"Ga69": 0.14, "Ga86": 0.07, "Ga70": 0.07, "Ga68": 0.05}}, {"eV": 1.86, "spin": "both", "filling": 0.0, "share_on_the_near_atoms": 0.61, "largest_shares": {"Ga85": 0.3, "Ga69": 0.07, "Ga98": 0.06}}], "included_correction_for_periodic_images_eV": 0.01, "near_atoms_angstrom": {"Ga69": [-0.38, -0.93, -0.96], "Ga70": [1.13, 1.17, -1.56], "Ga86": [1.12, -1.59, 1.16], "Ga85": [-1.83, 1.75, 1.57], "As76": [-2.51, -2.59, -0.12], "As94": [2.73, -0.1, 2.54], "As58": [-2.58, 0.0, -2.73], "As63": [0.16, -2.65, -2.78], "As93": [0.02, 2.95, 2.49], "As78": [2.77, 2.71, -0.27], "As80": [2.91, -2.84, -0.04], "As74": [-2.87, 2.91, -0.2], "As62": [2.92, 0.05, -2.91], "As61": [0.03, 2.92, -2.94], "As90": [-2.95, 0.12, 2.95], "Ga102": [1.23, 1.33, 3.77], "As95": [0.08, -2.91, 3.02], "Ga66": [-4.21, 1.38, -1.58], "Ga53": [-1.43, 1.49, -4.29], "Ga50": [-4.09, -1.29, -4.19]}}, "change of HSE06's formation energy in a cell of twice the area, eV": 0.06, "higher_forms_without_the_electronic_search": {"r²SCAN": [{"eV_higher": 0.23, "net_spin_moment_mu_B": 0, "new_bonds_angstrom": {"Ga69–Ga85": 2.82}}, {"eV_higher": 0.27, "net_spin_moment_mu_B": 0, "new_bonds_angstrom": {"Ga69–Ga86": 2.82}}, {"eV_higher": 0.56, "net_spin_moment_mu_B": 0, "new_bonds_angstrom": {"Ga69–Ga70": 2.39, "Ga70–Ga85": 2.55, "Ga70–Ga86": 2.5}, "broken_bonds_angstrom": {"As61–Ga70": 4.02, "As62–Ga70": 3.98, "Ga70–As78": 4.0}}]}}, {"charge": "−2", "formation_energy_eV": {"HSE06": 5.53, "HISS": 6.51, "r²SCAN": 4.89}, "in_HSE06": {"net_spin_moment_mu_B": 1, "atoms": [{"atom": "Ga69", "bonds_angstrom": {"Ga70": 2.489, "Ga86": 2.546, "Ga85": 2.578}, "bond_angles_degrees": [108.0, 111.1, 111.3], "iao_charge": 0.01, "iao_charge_in_the_clean_stack": 0.08}, {"atom": "Ga70", "bonds_angstrom": {"As62": 2.465, "As61": 2.47, "Ga69": 2.489, "As78": 2.503}, "bond_angles_degrees": [102.2, 103.6, 111.2, 112.3, 113.1, 113.5], "iao_charge": -0.02, "iao_charge_in_the_clean_stack": 0.09}, {"atom": "Ga85", "bonds_angstrom": {"As74": 2.426, "As90": 2.452, "As93": 2.467, "Ga69": 2.578}, "bond_angles_degrees": [102.5, 103.2, 109.6, 110.6, 112.9, 116.6], "iao_charge": 0.02, "iao_charge_in_the_clean_stack": 0.09}, {"atom": "Ga86", "bonds_angstrom": {"As80": 2.452, "As95": 2.469, "As94": 2.506, "Ga69": 2.546}, "bond_angles_degrees": [103.6, 105.2, 107.3, 108.0, 114.5, 117.0], "iao_charge": 0.01, "iao_charge_in_the_clean_stack": 0.09}, {"atom": "As58", "bonds_angstrom": {"Ga66": 2.425, "Ga53": 2.432, "Ga50": 2.444}, "bond_angles_degrees": [100.5, 102.9, 104.8], "iao_charge": -0.16, "iao_charge_in_the_clean_stack": -0.08}, {"atom": "As63", "bonds_angstrom": {"Ga54": 2.425, "Ga72": 2.43, "Ga55": 2.46}, "bond_angles_degrees": [100.4, 101.9, 105.2], "iao_charge": -0.15, "iao_charge_in_the_clean_stack": -0.08}, {"atom": "As76", "bonds_angstrom": {"Ga82": 2.425, "Ga87": 2.447, "Ga68": 2.492}, "bond_angles_degrees": [99.2, 99.5, 100.8], "iao_charge": -0.17, "iao_charge_in_the_clean_stack": -0.08}], "distances_across_the_defect_angstrom": {"Ga69–Ga70": 2.49, "Ga69–Ga86": 2.55, "Ga69–Ga85": 2.58, "Ga70–Ga85": 4.1, "Ga70–Ga86": 4.15, "Ga85–Ga86": 4.23}, "new_bonds_angstrom": {"Ga69–Ga70": 2.49, "Ga69–Ga85": 2.58, "Ga69–Ga86": 2.55}, "broken_bonds_angstrom": {"As58–Ga69": 3.62, "As63–Ga69": 3.52, "Ga69–As76": 3.42}, "largest_move_of_a_host_atom_angstrom": {"within 5 Å": 2.24, "beyond": 0.23}, "hirshfeld_spins": {"Ga69": 0.15, "Ga85": 0.12, "Ga86": 0.1, "As74": 0.08}, "hyperfine_couplings_MHz": [{"atom": "Ga85", "isotope": "Ga-69", "isotropic": 237.2, "principal_values": [194.4, 196.0, 321.1]}, {"atom": "Ga86", "isotope": "Ga-69", "isotropic": 202.0, "principal_values": [168.0, 169.7, 268.2]}, {"atom": "Ga69", "isotope": "Ga-69", "isotropic": -134.6, "principal_values": [-197.1, -185.6, -20.9]}, {"atom": "As58", "isotope": "As-75", "isotropic": 110.2, "principal_values": [88.8, 89.8, 151.9]}], "localised_orbitals": [{"eV": 0.26, "spin": "down", "filling": 1.0, "share_on_the_near_atoms": 0.56, "largest_shares": {"As76": 0.13, "Ga69": 0.09, "Ga70": 0.08, "As63": 0.07}}, {"eV": 0.49, "spin": "up", "filling": 1.0, "share_on_the_near_atoms": 0.54, "largest_shares": {"As63": 0.09, "As58": 0.09, "Ga69": 0.07, "Ga85": 0.06}}, {"eV": 0.98, "spin": "down", "filling": 0.0, "share_on_the_near_atoms": 0.67, "largest_shares": {"Ga69": 0.14, "Ga85": 0.12, "Ga86": 0.09, "As74": 0.07}}, {"eV": 1.97, "spin": "up", "filling": 0.0, "share_on_the_near_atoms": 0.45, "largest_shares": {"Ga69": 0.21, "Ga68": 0.04, "Ga70": 0.04}}, {"eV": 2.01, "spin": "down", "filling": 0.0, "share_on_the_near_atoms": 0.4, "largest_shares": {"Ga69": 0.18, "Ga68": 0.03, "Ga70": 0.03}}], "included_correction_for_periodic_images_eV": 0.11, "near_atoms_angstrom": {"Ga69": [-0.1, -0.13, -0.13], "Ga70": [1.32, 1.33, -1.56], "Ga85": [-1.65, 1.38, 1.26], "Ga86": [1.33, -1.62, 1.36], "As76": [-2.5, -2.57, -0.15], "As63": [-0.01, -2.55, -2.7], "As93": [-0.05, 2.87, 2.41], "As58": [-2.62, -0.01, -2.73], "As94": [2.81, -0.05, 2.63], "As78": [2.85, 2.8, -0.24], "As80": [2.89, -2.86, -0.07], "As74": [-2.88, 2.89, -0.18], "As62": [2.91, 0.03, -2.94], "As61": [0.03, 2.91, -2.94], "As90": [-2.95, 0.14, 2.92], "Ga102": [1.2, 1.36, 3.76], "As95": [0.05, -2.93, 3.02], "Ga82": [-4.07, -1.39, 1.28], "Ga72": [1.4, -4.16, -1.54], "Ga87": [-1.53, -4.16, 1.44], "Ga66": [-4.22, 1.42, -1.6], "Ga54": [1.45, -1.43, -4.28], "Ga53": [-1.46, 1.46, -4.28], "Ga68": [-4.09, -4.09, -1.33], "Ga55": [-1.29, -4.05, -4.16], "Ga50": [-4.12, -1.27, -4.2]}}, "change of HSE06's formation energy in a cell of twice the area, eV": 0.01, "higher_forms_without_the_electronic_search": {"HSE06": [{"eV_higher": 0.33, "net_spin_moment_mu_B": 1, "new_bonds_angstrom": {"Ga69–Ga70": 2.72}}], "r²SCAN": [{"eV_higher": 0.18, "net_spin_moment_mu_B": 1, "new_bonds_angstrom": {"Ga69–Ga70": 2.38, "Ga70–Ga85": 2.47, "Ga70–Ga86": 2.46}, "broken_bonds_angstrom": {"As61–Ga70": 4.07, "As62–Ga70": 4.05, "Ga70–As78": 4.06}}, {"eV_higher": 0.41, "net_spin_moment_mu_B": 1, "new_bonds_angstrom": {"Ga69–Ga70": 2.68, "Ga69–Ga86": 2.77}, "broken_bonds_angstrom": {"As58–Ga69": 2.86}}]}}, {"charge": "−3", "formation_energy_eV": {"HSE06": 6.24, "HISS": 7.24, "r²SCAN": 5.49}, "in_HSE06": {"net_spin_moment_mu_B": 0, "atoms": [{"atom": "Ga69", "bonds_angstrom": {"Ga85": 2.432, "Ga86": 2.435, "Ga70": 2.482}, "bond_angles_degrees": [110.0, 110.4, 120.3], "iao_charge": -0.02, "iao_charge_in_the_clean_stack": 0.08}, {"atom": "Ga70", "bonds_angstrom": {"As62": 2.474, "Ga69": 2.482, "As61": 2.486, "As78": 2.507}, "bond_angles_degrees": [102.1, 103.3, 109.5, 110.4, 114.8, 115.4], "iao_charge": -0.01, "iao_charge_in_the_clean_stack": 0.09}, {"atom": "Ga85", "bonds_angstrom": {"As74": 2.414, "Ga69": 2.432, "As90": 2.478, "As93": 2.496}, "bond_angles_degrees": [99.6, 103.8, 107.0, 113.2, 115.4, 115.6], "iao_charge": -0.03, "iao_charge_in_the_clean_stack": 0.09}, {"atom": "Ga86", "bonds_angstrom": {"Ga69": 2.435, "As80": 2.438, "As95": 2.489, "As94": 2.515}, "bond_angles_degrees": [103.1, 104.3, 104.5, 113.0, 114.4, 115.6], "iao_charge": -0.03, "iao_charge_in_the_clean_stack": 0.09}, {"atom": "As58", "bonds_angstrom": {"Ga66": 2.418, "Ga50": 2.425, "Ga53": 2.426}, "bond_angles_degrees": [100.6, 103.3, 103.8], "iao_charge": -0.18, "iao_charge_in_the_clean_stack": -0.08}, {"atom": "As63", "bonds_angstrom": {"Ga54": 2.417, "Ga72": 2.426, "Ga55": 2.441}, "bond_angles_degrees": [100.8, 101.9, 104.0], "iao_charge": -0.17, "iao_charge_in_the_clean_stack": -0.08}, {"atom": "As76", "bonds_angstrom": {"Ga82": 2.431, "Ga87": 2.447, "Ga68": 2.498}, "bond_angles_degrees": [99.2, 99.8, 101.4], "iao_charge": -0.17, "iao_charge_in_the_clean_stack": -0.08}, {"atom": "Ga100", "bonds_angstrom": {"O112": 1.93, "O107": 1.98, "As92": 2.436, "As91": 2.566}, "bond_angles_degrees": [88.6, 92.6, 99.3, 119.7, 120.5, 137.1], "iao_charge": 0.7, "iao_charge_in_the_clean_stack": 0.82}], "distances_across_the_defect_angstrom": {"Ga69–Ga85": 2.43, "Ga69–Ga86": 2.44, "Ga69–Ga70": 2.48, "Ga70–Ga85": 4.03, "Ga70–Ga86": 4.04, "Ga85–Ga86": 4.22}, "new_bonds_angstrom": {"Ga69–Ga70": 2.48, "Ga69–Ga85": 2.43, "Ga69–Ga86": 2.44, "Al147–O211": 2.09}, "broken_bonds_angstrom": {"As58–Ga69": 3.81, "As63–Ga69": 3.74, "Ga69–As76": 3.49, "Ga100–O222": 2.75, "Al181–O211": 2.59, "Al192–O255": 2.55}, "largest_move_of_a_host_atom_angstrom": {"within 5 Å": 2.41, "beyond": 0.47}, "localised_orbitals": [{"eV": 0.38, "spin": "both", "filling": 1.0, "share_on_the_near_atoms": 0.56, "largest_shares": {"As76": 0.14, "Ga69": 0.08, "Ga70": 0.08, "As63": 0.05}}, {"eV": 0.68, "spin": "both", "filling": 1.0, "share_on_the_near_atoms": 0.56, "largest_shares": {"As63": 0.09, "As58": 0.09, "Ga69": 0.08, "Ga85": 0.06}}], "included_correction_for_periodic_images_eV": 0.23, "near_atoms_angstrom": {"Ga69": [-0.05, -0.05, 0.06], "Ga70": [1.32, 1.3, -1.51], "Ga85": [-1.65, 1.37, 1.22], "Ga86": [1.36, -1.59, 1.31], "As76": [-2.48, -2.54, -0.16], "As63": [-0.02, -2.58, -2.7], "As93": [-0.06, 2.87, 2.43], "As58": [-2.64, -0.04, -2.74], "As94": [2.83, -0.06, 2.65], "As78": [2.87, 2.81, -0.23], "As74": [-2.9, 2.88, -0.18], "As80": [2.91, -2.88, -0.06], "As61": [0.03, 2.89, -2.92], "As62": [2.89, 0.02, -2.92], "Ga102": [1.17, 1.32, 3.77], "As90": [-2.96, 0.16, 2.93], "As95": [0.1, -2.9, 3.02], "Ga82": [-4.06, -1.39, 1.29], "Ga87": [-1.45, -4.12, 1.4], "Ga72": [1.43, -4.16, -1.56], "Ga66": [-4.21, 1.4, -1.61], "Ga54": [1.45, -1.46, -4.26], "Ga53": [-1.47, 1.45, -4.26], "Ga68": [-4.07, -4.08, -1.33], "Ga55": [-1.27, -4.08, -4.17], "Ga50": [-4.13, -1.27, -4.21], "As91": [-5.4, -2.87, 2.69], "As92": [-2.88, 5.6, 2.65], "Ga100": [-4.23, -4.52, 4.28], "O112": [-2.79, -4.46, 5.56], "O107": [5.32, -5.21, 4.79]}}, "change of HSE06's formation energy in a cell of twice the area, eV": -0.02, "higher_forms_without_the_electronic_search": {"r²SCAN": [{"eV_higher": 0.16, "net_spin_moment_mu_B": 0, "new_bonds_angstrom": {"Ga69–Ga70": 2.38, "Ga70–Ga85": 2.41, "Ga70–Ga86": 2.41}, "broken_bonds_angstrom": {"As61–Ga70": 4.11, "As62–Ga70": 4.09, "Ga70–As78": 4.09, "Ga100–O222": 2.67}}, {"eV_higher": 0.88, "net_spin_moment_mu_B": 0, "new_bonds_angstrom": {"Ga69–Ga70": 2.76, "Ga69–Ga86": 2.79, "Al147–O211": 2.09}, "broken_bonds_angstrom": {"Ga100–O222": 2.75, "Al181–O211": 2.64, "Al192–O255": 2.52, "Al201–O251": 2.52}}]}}], "to_add_to_HSE06's_formation_energies_eV": {"with As from GaAs that is in equilibrium with the element Ga": -0.93}, "HSE06's levels beyond that range, without the electronic search, eV": {"−3/−4": 2.21}, "agreement_of_the_functionals": {"formation_energies_of_one_sign": "7 of 7"}, "levels_in_a_second_code_eV": {"about": "Single points in VASP 6.6.1, at 600 eV in r²SCAN and 450 eV in HSE06, on the same structures, in the lowest of the spins tried and with no test of where the charge lies, with the same correction, and lined up with our DFT code's band edges by the middle of the clean cell's gap.", "r²SCAN": {"+3/+2": -0.21, "+3/+1": -0.35, "+2/+1": -0.48, "+1/0": 0.42, "0/−1": 0.44, "−1/−2": 0.74, "−1/−3": 0.67, "−2/−3": 0.61, "−3/−4": 1.67}}, "run_times": ["r²SCAN relaxation in our DFT code, 68 runs (256 to 257 atoms): 99 to 3,679 s each on 16 vCPUs (AMD EPYC, AMD EPYC 9755, Intel Xeon, Intel Xeon 6975P-C).", "search of the defect's forms with the learned potential PET-MAD, 2 runs (256 atoms): 291 to 327 s each on 16 vCPUs (AMD EPYC).", "r²SCAN single point with a search for lower states in our DFT code, 9 runs (256 to 257 atoms): 109 to 341 s each on 32 vCPUs (AMD EPYC, AMD EPYC 9755, Intel Xeon).", "r²SCAN rough single points on the proposed forms in our DFT code, 6 runs (256 atoms): 197 to 296 s each on 16 vCPUs (AMD EPYC, AMD EPYC 9755, Intel Xeon).", "relaxations with a learned potential, and not DFT, 16 runs (256 atoms): 6 to 21 s each on one shared H100.", "HSE06 relaxation in our DFT code, 2 runs (257 to 514 atoms): 25 to 57 s each on one H200.", "HSE06 single point with a search for lower states in our DFT code (257 atoms): 46 s on one H200.", "HSE06 relaxation in our DFT code, 10 runs (256 atoms): 251 to 1,045 s each on 32 vCPUs (AMD EPYC, Intel Xeon).", "HSE06 relaxation in our DFT code, 10 runs (256 to 513 atoms): 35 to 204 s each on one H100.", "HSE06 single point with a search for lower states in our DFT code, 18 runs (256 atoms): 48 to 71 s each on one H100.", "HISS single point with a search for lower states in our DFT code, 7 runs (256 atoms): 64 to 85 s each on one H100.", "HISS single point with a search for lower states in our DFT code (257 atoms): 120 s on one H200.", "TASK single point with a search for lower states in our DFT code, 7 runs (256 atoms): 15 to 22 s each on one H100.", "TASK single point with a search for lower states in our DFT code (257 atoms): 106 s on 32 vCPUs (AMD EPYC).", "r²SCAN relaxation in our DFT code (257 atoms): 16 s on one H100."]}